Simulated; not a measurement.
{"material": "amorphous Y₀.₆Zn₀.₄O₁.₃ on GaN", "family": "amorphous insulators on GaN and silicon carbide", "design": {"channel": "GaN", "host": "Y", "guest": "Zn", "share": 0.4, "nitrogen": 0}, "what": "one periodic stack of amorphous Y₀.₆Zn₀.₄O₁.₃ and GaN(0001), with two interfaces", "formula": "Ga120Y30Zn20H18N120O74", "method": "Quenched from the melt with the learned potential PET-MAD, and partly relaxed in r²SCAN with the channel's inner planes held. The barriers use this stack's line-up, HSE06 edges for the channel, and dielectric-dependent PBE0 edges for the vibrating glass. The channel is two mirrored halves, whose backs are capped with hydrogen and face each other across a gap.", "check_against_measurements": {"summary": "Barriers for holes were compared with 18 photoemission values from three groups, mostly of simple oxides on GaN. A change of insulator within one group's values was 0.63 eV off, against 1.03 eV for predicting no change, but among the metal oxides alone it was hardly better than predicting no change. Barriers for electrons failed the same check (1.6 eV off, no better than no change), and oxynitrides, the interface's own dipole and the other properties are unchecked.", "properties": {"barrier for holes": {"bar": "missed, with an error in a change of 0.63 eV, where 0.5 was allowed and predicting no change gives 1.03", "least_change_taken_as_resolved": "0.65 eV"}}, "failed": {"barrier for electrons": "an error in a change of 1.63 eV, against a bar of 0.50 and 1.60 for predicting no change"}}, "known_limit": "Against 12 measured cases on GaN and SiC, ten of this method's conduction edges were within about 0.8 eV, as often high as low. MgO's was about 3 eV too low, and that of an oxide of Al and Ti 1.5 eV too high. So a change in the barrier for electrons between insulators was no better than predicting none.", "caveats": ["By our own rule, a cell is partly crystallised if its cations' strongest Bragg peak is over half a perfect crystal's. Glassy ones have 0.15 to 0.4 of it, and some lie between.", "The hybrid's gaps of these glasses can miss those of real films by about 2 eV either way. Silica's is 9.9 eV against a measured 8.9 (Afanas'ev and Stesmans, 2000), and MgO's barriers on GaN are 2.3 eV for holes and 0.1 for electrons, against a measured 1.2 and 2.8 (Supardan and colleagues, 2019)."], "quench_ps": 13.8, "partly_crystallised": false, "strongest_bragg_peak_of_the_cations": 0.177, "barriers_ev": {"electrons": 0.502, "holes": 1.113}, "r2scan_gap_at_one_k_point_ev": 2.25, "largest_force_left_ev_angstrom": 0.034, "structure_from_learned_potential": {"lattice_angstrom": [[9.567, 5.524, 0.0], [-9.567, 5.524, 0.0], [0.0, 0.0, 47.724]], "sites_fractional": [["Ga", 0.9946, 0.4972, 0.5906], ["Ga", 0.1596, 0.8325, 0.5885], ["Ga", 0.9923, 0.9989, 0.591], ["Ga", 0.1685, 0.3314, 0.5876], ["Ga", 0.3251, 0.662, 0.5886], ["Ga", 0.3254, 0.1614, 0.5865], ["Ga", 0.4977, 0.5069, 0.5849], ["Ga", 0.6589, 0.8344, 0.5873], ["Ga", 0.4943, 0.995, 0.5862], ["Ga", 0.6581, 0.3314, 0.5889], ["Ga", 0.8311, 0.6679, 0.5899], ["Ga", 0.8307, 0.17, 0.5882], ["N", 0.158, 0.665, 0.5756], ["N", 0.3272, 0.9956, 0.5741], ["N", 0.1578, 0.1598, 0.5744], ["N", 0.3282, 0.5006, 0.573], ["N", 0.491, 0.8278, 0.5737], ["N", 0.4935, 0.3329, 0.5745], ["N", 0.6696, 0.6722, 0.574], ["N", 0.8292, 0.0016, 0.5752], ["N", 0.6615, 0.1663, 0.5746], ["N", 0.8288, 0.4987, 0.5763], ["N", 0.9949, 0.8344, 0.5757], ["N", 0.9999, 0.3351, 0.5756], ["Ga", 0.1653, 0.6662, 0.5343], ["Ga", 0.3322, 0.9989, 0.5333], ["Ga", 0.1647, 0.1652, 0.5337], ["Ga", 0.3323, 0.5004, 0.5329], ["Ga", 0.4987, 0.8319, 0.5332], ["Ga", 0.4995, 0.333, 0.5335], ["Ga", 0.6683, 0.6681, 0.5334], ["Ga", 0.8336, 0.0004, 0.5341], ["Ga", 0.6664, 0.1669, 0.5337], ["Ga", 0.8333, 0.5002, 0.5346], ["Ga", 0.9992, 0.8339, 0.5344], ["Ga", 0.0002, 0.3342, 0.5342], ["N", 0.0, 0.5, 0.5201], ["N", 0.1667, 0.8333, 0.5201], ["N", 0.0, 0.0, 0.5201], ["N", 0.1667, 0.3333, 0.5201], ["N", 0.3333, 0.6667, 0.5201], ["N", 0.3333, 0.1667, 0.5201], ["N", 0.5, 0.5, 0.5201], ["N", 0.6667, 0.8333, 0.5201], ["N", 0.5, 0.0, 0.5201], ["N", 0.6667, 0.3333, 0.5201], ["N", 0.8333, 0.6667, 0.5201], ["N", 0.8333, 0.1667, 0.5201], ["Ga", 0.0, 0.5, 0.4791], ["Ga", 0.1667, 0.8333, 0.4791], ["Ga", 0.0, 0.0, 0.4791], ["Ga", 0.1667, 0.3333, 0.4791], ["Ga", 0.3333, 0.6667, 0.4791], ["Ga", 0.3333, 0.1667, 0.4791], ["Ga", 0.5, 0.5, 0.4791], ["Ga", 0.6667, 0.8333, 0.4791], ["Ga", 0.5, 0.0, 0.4791], ["Ga", 0.6667, 0.3333, 0.4791], ["Ga", 0.8333, 0.6667, 0.4791], ["Ga", 0.8333, 0.1667, 0.4791], ["N", 0.1667, 0.6667, 0.4657], ["N", 0.3333, 1.0, 0.4657], ["N", 0.1667, 0.1667, 0.4657], ["N", 0.3333, 0.5, 0.4657], ["N", 0.5, 0.8333, 0.4657], ["N", 0.5, 0.3333, 0.4657], ["N", 0.6667, 0.6667, 0.4657], ["N", 0.8333, 1.0, 0.4657], ["N", 0.6667, 0.1667, 0.4657], ["N", 0.8333, 0.5, 0.4657], ["N", 0.0, 0.8333, 0.4657], ["N", 1.0, 0.3333, 0.4657], ["Ga", 0.1667, 0.6667, 0.4247], ["Ga", 0.3333, 1.0, 0.4247], ["Ga", 0.1667, 0.1667, 0.4247], ["Ga", 0.3333, 0.5, 0.4247], ["Ga", 0.5, 0.8333, 0.4247], ["Ga", 0.5, 0.3333, 0.4247], ["Ga", 0.6667, 0.6667, 0.4247], ["Ga", 0.8333, 1.0, 0.4247], ["Ga", 0.6667, 0.1667, 0.4247], ["Ga", 0.8333, 0.5, 0.4247], ["Ga", 0.0, 0.8333, 0.4247], ["Ga", 1.0, 0.3333, 0.4247], ["N", 0.0, 0.5, 0.4112], ["N", 0.1667, 0.8333, 0.4112], ["N", 0.0, 0.0, 0.4112], ["N", 0.1667, 0.3333, 0.4112], ["N", 0.3333, 0.6667, 0.4112], ["N", 0.3333, 0.1667, 0.4112], ["N", 0.5, 0.5, 0.4112], ["N", 0.6667, 0.8333, 0.4112], ["N", 0.5, 0.0, 0.4112], ["N", 0.6667, 0.3333, 0.4112], ["N", 0.8333, 0.6667, 0.4112], ["N", 0.8333, 0.1667, 0.4112], ["Ga", 0.0, 0.5, 0.3702], ["Ga", 0.1667, 0.8333, 0.3702], ["Ga", 0.0, 0.0, 0.3702], ["Ga", 0.1667, 0.3333, 0.3702], ["Ga", 0.3333, 0.6667, 0.3702], ["Ga", 0.3333, 0.1667, 0.3702], ["Ga", 0.5, 0.5, 0.3702], ["Ga", 0.6667, 0.8333, 0.3702], ["Ga", 0.5, 0.0, 0.3702], ["Ga", 0.6667, 0.3333, 0.3702], ["Ga", 0.8333, 0.6667, 0.3702], ["Ga", 0.8333, 0.1667, 0.3702], ["N", 0.1667, 0.6667, 0.3568], ["N", 0.3333, 1.0, 0.3568], ["N", 0.1667, 0.1667, 0.3568], ["N", 0.3333, 0.5, 0.3568], ["N", 0.5, 0.8333, 0.3568], ["N", 0.5, 0.3333, 0.3568], ["N", 0.6667, 0.6667, 0.3568], ["N", 0.8333, 1.0, 0.3568], ["N", 0.6667, 0.1667, 0.3568], ["N", 0.8333, 0.5, 0.3568], ["N", 0.0, 0.8333, 0.3568], ["N", 1.0, 0.3333, 0.3568], ["H", 0.3333, 1.0, 0.3354], ["H", 0.1667, 0.1667, 0.3354], ["H", 0.3333, 0.5, 0.3354], ["H", 0.5, 0.8333, 0.3354], ["H", 0.6667, 0.6667, 0.3354], ["H", 0.6667, 0.1667, 0.3354], ["H", 0.8333, 0.5, 0.3354], ["H", 0.0, 0.8333, 0.3354], ["H", 1.0, 0.3333, 0.3354], ["Ga", 0.0054, 0.5017, 0.995], ["Ga", 0.1684, 0.83, 0.0009], ["Ga", 0.0127, 0.005, 0.0008], ["Ga", 0.1687, 0.333, 0.9998], ["Ga", 0.3391, 0.6659, 0.9991], ["Ga", 0.3417, 0.1684, 1.0], ["Ga", 0.5131, 0.5119, 0.0015], ["Ga", 0.6792, 0.8402, 0.9985], ["Ga", 0.5031, 0.9984, 0.9993], ["Ga", 0.676, 0.3424, 0.0012], ["Ga", 0.8421, 0.6683, 0.9992], ["Ga", 0.8374, 0.1692, 0.0073], ["N", 0.1707, 0.6628, 0.0127], ["N", 0.3378, 0.0003, 0.0133], ["N", 0.1765, 0.1716, 0.0139], ["N", 0.338, 0.4999, 0.0132], ["N", 0.509, 0.8351, 0.0126], ["N", 0.506, 0.3386, 0.0135], ["N", 0.6794, 0.6758, 0.0138], ["N", 0.8427, 0.0047, 0.0137], ["N", 0.6687, 0.168, 0.0133], ["N", 0.845, 0.505, 0.0134], ["N", 0.0044, 0.8344, 0.0141], ["N", 0.0038, 0.3373, 0.013], ["Ga", 0.1668, 0.6654, 0.0536], ["Ga", 0.3334, 0.9998, 0.0543], ["Ga", 0.1683, 0.1675, 0.0545], ["Ga", 0.334, 0.5004, 0.0542], ["Ga", 0.501, 0.8331, 0.0537], ["Ga", 0.5001, 0.3339, 0.0544], ["Ga", 0.669, 0.6682, 0.0545], ["Ga", 0.8341, 0.9984, 0.0551], ["Ga", 0.6649, 0.1665, 0.0551], ["Ga", 0.8363, 0.5017, 0.054], ["Ga", 0.0002, 0.8327, 0.0545], ["Ga", 0.0026, 0.3368, 0.0547], ["N", 0.0, 0.5, 0.0678], ["N", 0.1667, 0.8333, 0.0678], ["N", 0.0, 0.0, 0.0678], ["N", 0.1667, 0.3333, 0.0678], ["N", 0.3333, 0.6667, 0.0678], ["N", 0.3333, 0.1667, 0.0678], ["N", 0.5, 0.5, 0.0678], ["N", 0.6667, 0.8333, 0.0678], ["N", 0.5, 0.0, 0.0678], ["N", 0.6667, 0.3333, 0.0678], ["N", 0.8333, 0.6667, 0.0678], ["N", 0.8333, 0.1667, 0.0678], ["Ga", 0.0, 0.5, 0.1088], ["Ga", 0.1667, 0.8333, 0.1088], ["Ga", 0.0, 0.0, 0.1088], ["Ga", 0.1667, 0.3333, 0.1088], ["Ga", 0.3333, 0.6667, 0.1088], ["Ga", 0.3333, 0.1667, 0.1088], ["Ga", 0.5, 0.5, 0.1088], ["Ga", 0.6667, 0.8333, 0.1088], ["Ga", 0.5, 0.0, 0.1088], ["Ga", 0.6667, 0.3333, 0.1088], ["Ga", 0.8333, 0.6667, 0.1088], ["Ga", 0.8333, 0.1667, 0.1088], ["N", 0.1667, 0.6667, 0.1223], ["N", 0.3333, 1.0, 0.1223], ["N", 0.1667, 0.1667, 0.1223], ["N", 0.3333, 0.5, 0.1223], ["N", 0.5, 0.8333, 0.1223], ["N", 0.5, 0.3333, 0.1223], ["N", 0.6667, 0.6667, 0.1223], ["N", 0.8333, 1.0, 0.1223], ["N", 0.6667, 0.1667, 0.1223], ["N", 0.8333, 0.5, 0.1223], ["N", 0.0, 0.8333, 0.1223], ["N", 1.0, 0.3333, 0.1223], ["Ga", 0.1667, 0.6667, 0.1633], ["Ga", 0.3333, 1.0, 0.1633], ["Ga", 0.1667, 0.1667, 0.1633], ["Ga", 0.3333, 0.5, 0.1633], ["Ga", 0.5, 0.8333, 0.1633], ["Ga", 0.5, 0.3333, 0.1633], ["Ga", 0.6667, 0.6667, 0.1633], ["Ga", 0.8333, 1.0, 0.1633], ["Ga", 0.6667, 0.1667, 0.1633], ["Ga", 0.8333, 0.5, 0.1633], ["Ga", 0.0, 0.8333, 0.1633], ["Ga", 1.0, 0.3333, 0.1633], ["N", 0.0, 0.5, 0.1767], ["N", 0.1667, 0.8333, 0.1767], ["N", 0.0, 0.0, 0.1767], ["N", 0.1667, 0.3333, 0.1767], ["N", 0.3333, 0.6667, 0.1767], ["N", 0.3333, 0.1667, 0.1767], ["N", 0.5, 0.5, 0.1767], ["N", 0.6667, 0.8333, 0.1767], ["N", 0.5, 0.0, 0.1767], ["N", 0.6667, 0.3333, 0.1767], ["N", 0.8333, 0.6667, 0.1767], ["N", 0.8333, 0.1667, 0.1767], ["Ga", 0.0, 0.5, 0.2177], ["Ga", 0.1667, 0.8333, 0.2177], ["Ga", 0.0, 0.0, 0.2177], ["Ga", 0.1667, 0.3333, 0.2177], ["Ga", 0.3333, 0.6667, 0.2177], ["Ga", 0.3333, 0.1667, 0.2177], ["Ga", 0.5, 0.5, 0.2177], ["Ga", 0.6667, 0.8333, 0.2177], ["Ga", 0.5, 0.0, 0.2177], ["Ga", 0.6667, 0.3333, 0.2177], ["Ga", 0.8333, 0.6667, 0.2177], ["Ga", 0.8333, 0.1667, 0.2177], ["N", 0.1667, 0.6667, 0.2311], ["N", 0.3333, 1.0, 0.2311], ["N", 0.1667, 0.1667, 0.2311], ["N", 0.3333, 0.5, 0.2311], ["N", 0.5, 0.8333, 0.2311], ["N", 0.5, 0.3333, 0.2311], ["N", 0.6667, 0.6667, 0.2311], ["N", 0.8333, 1.0, 0.2311], ["N", 0.6667, 0.1667, 0.2311], ["N", 0.8333, 0.5, 0.2311], ["N", 0.0, 0.8333, 0.2311], ["N", 1.0, 0.3333, 0.2311], ["H", 0.3333, 1.0, 0.2525], ["H", 0.1667, 0.1667, 0.2525], ["H", 0.3333, 0.5, 0.2525], ["H", 0.5, 0.8333, 0.2525], ["H", 0.6667, 0.6667, 0.2525], ["H", 0.6667, 0.1667, 0.2525], ["H", 0.8333, 0.5, 0.2525], ["H", 0.0, 0.8333, 0.2525], ["H", 1.0, 0.3333, 0.2525], ["Y", 0.4368, 0.8064, 0.6575], ["Zn", 0.7025, 0.5126, 0.9402], ["O", 0.9723, 0.1245, 0.9051], ["O", 0.4438, 0.5071, 0.7892], ["Y", 0.3605, 0.3673, 0.9443], ["Y", 0.9714, 0.8503, 0.7389], ["O", 0.4362, 0.0476, 0.8312], ["O", 0.4206, 0.477, 0.8531], ["O", 0.64, 0.8427, 0.6258], ["O", 0.8346, 0.6713, 0.6298], ["Zn", 0.8739, 0.847, 0.9465], ["O", 0.5297, 0.7101, 0.6824], ["O", 0.852, 0.6677, 0.96], ["O", 0.6097, 0.3688, 0.8489], ["Zn", 0.3444, 0.8257, 0.9462], ["Zn", 0.5365, 0.2349, 0.8178], ["Zn", 0.1219, 0.6771, 0.6474], ["O", 0.9737, 0.5708, 0.802], ["O", 0.1603, 0.3259, 0.9616], ["Zn", 0.2779, 0.984, 0.7095], ["O", 0.2299, 0.645, 0.6781], ["O", 0.7174, 0.2986, 0.6867], ["O", 0.9625, 0.9823, 0.6304], ["O", 0.6001, 0.4305, 0.7307], ["Y", 0.1852, 0.9899, 0.9365], ["Zn", 0.3259, 0.9995, 0.6417], ["O", 0.0271, 0.3506, 0.6948], ["Y", 0.4032, 0.347, 0.6449], ["Y", 0.6811, 0.8834, 0.712], ["Y", 0.2678, 0.3618, 0.8196], ["Y", 0.1405, 0.6578, 0.8331], ["O", 0.1101, 0.0195, 0.7034], ["O", 0.347, 0.2204, 0.8041], ["Y", 0.4392, 0.3075, 0.7626], ["Zn", 0.4587, 0.8838, 0.8199], ["Y", 0.7375, 0.2921, 0.8754], ["O", 0.6003, 0.484, 0.6719], ["Y", 0.041, 0.337, 0.925], ["O", 0.0575, 0.2567, 0.7548], ["O", 0.5024, 1.0, 0.9605], ["O", 0.7833, 0.2241, 0.916], ["O", 0.2965, 0.6488, 0.6267], ["O", 0.1365, 0.8677, 0.8514], ["Zn", 0.6039, 0.5372, 0.8352], ["Y", 0.6638, 0.6904, 0.6501], ["O", 0.5365, 0.5452, 0.9628], ["O", 0.9902, 0.4938, 0.6308], ["O", 0.8203, 0.8204, 0.689], ["O", 0.3873, 0.9769, 0.6778], ["Y", 0.3491, 0.6065, 0.8854], ["O", 0.8183, 0.8781, 0.8707], ["O", 0.3266, 0.3865, 0.7373], ["O", 0.7532, 0.111, 0.8604], ["O", 0.8284, 0.5579, 0.8988], ["O", 0.3556, 0.1728, 0.9605], ["Y", 0.3449, 0.9533, 0.8741], ["Y", 0.8186, 0.0283, 0.8273], ["O", 0.296, 0.3808, 0.6804], ["Y", 0.1525, 0.4406, 0.6541], ["O", 0.1532, 0.4717, 0.8178], ["O", 0.3196, 0.1479, 0.6252], ["O", 0.0496, 0.8863, 0.7821], ["Y", 0.4907, 0.524, 0.7072], ["Y", 0.0114, 0.4103, 0.7802], ["Zn", 0.8114, 0.0086, 0.6428], ["O", 0.255, 0.8412, 0.913], ["Zn", 0.7643, 0.4769, 0.7526], ["Y", 0.6491, 0.7256, 0.7798], ["O", 0.9868, 0.8488, 0.9128], ["Y", 0.1438, 0.2468, 0.7136], ["O", 0.7138, 0.8613, 0.9597], ["Y", 0.6458, 0.1464, 0.6509], ["Y", 0.0332, 0.648, 0.9251], ["O", 0.5297, 0.6942, 0.74], ["Y", 0.4325, 0.3114, 0.881], ["Zn", 0.6899, 0.1779, 0.7685], ["O", 0.8261, 0.177, 0.6269], ["O", 0.5409, 0.3753, 0.9189], ["Zn", 0.5383, 0.7123, 0.9443], ["O", 0.6204, 0.8791, 0.8072], ["O", 0.7276, 0.1041, 0.7355], ["O", 0.1661, 0.8162, 0.9627], ["O", 0.8366, 0.1822, 0.7943], ["O", 0.6458, 0.3248, 0.6278], ["O", 0.1528, 0.8031, 0.7314], ["O", 0.8989, 0.4283, 0.7409], ["Y", 0.0067, 0.8733, 0.6641], ["O", 0.3586, 0.6728, 0.9606], ["O", 0.2698, 0.8178, 0.8017], ["Zn", 0.3493, 0.5533, 0.7588], ["O", 0.6905, 0.3575, 0.9636], ["O", 0.2615, 0.1025, 0.8938], ["O", 0.0097, 0.4886, 0.9565], ["O", 0.5311, 0.1539, 0.89], ["O", 0.0335, 0.0041, 0.9634], ["O", 0.7488, 0.6892, 0.8177], ["Zn", 0.2081, 0.7612, 0.7658], ["Y", 0.2062, 0.9947, 0.813], ["O", 0.0801, 0.1221, 0.8343], ["O", 0.8059, 0.662, 0.7601], ["Zn", 0.5659, 0.2606, 0.7101], ["O", 0.1161, 0.5296, 0.8982], ["O", 0.6847, 0.9991, 0.6743], ["O", 0.1494, 0.8417, 0.6288], ["O", 0.1944, 0.5819, 0.7542], ["O", 0.4043, 0.1449, 0.7312], ["O", 0.2906, 0.3988, 0.9051], ["Zn", 0.9049, 0.6968, 0.7973], ["Y", 0.5754, 0.1912, 0.9362], ["O", 0.205, 0.3316, 0.6249], ["Zn", 0.8815, 0.0994, 0.7607], ["Y", 0.0494, 0.0221, 0.8761], ["Y", 0.7477, 0.0004, 0.8999], ["O", 0.6295, 0.299, 0.7813], ["O", 0.5361, 0.7697, 0.9065], ["Zn", 0.8436, 0.2695, 0.7124], ["Zn", 0.8322, 0.7216, 0.8855], ["Y", 0.0858, 0.5887, 0.7129], ["O", 0.3498, 0.7642, 0.8551], ["Y", 0.7997, 0.4897, 0.6567], ["O", 0.9818, 0.6617, 0.6803], ["O", 0.5064, 0.5347, 0.6225], ["O", 0.4802, 0.9812, 0.625], ["O", 0.8149, 0.9113, 0.7516]]}, "structure_after_r2scan": {"lattice_angstrom": [[9.567, 5.524, 0.0], [-9.567, 5.524, 0.0], [0.0, 0.0, 47.724]], "sites_fractional": [["Ga", 0.9946, 0.4974, 0.5903], ["Ga", 0.1598, 0.8325, 0.5884], ["Ga", 0.9918, 0.9986, 0.5904], ["Ga", 0.1686, 0.3312, 0.5873], ["Ga", 0.3252, 0.6617, 0.5881], ["Ga", 0.3256, 0.1613, 0.5863], ["Ga", 0.4977, 0.5066, 0.5847], ["Ga", 0.6587, 0.8341, 0.5869], ["Ga", 0.4944, 0.9948, 0.5861], ["Ga", 0.6581, 0.3309, 0.5887], ["Ga", 0.8308, 0.6675, 0.5898], ["Ga", 0.8306, 0.1702, 0.588], ["N", 0.158, 0.6652, 0.5754], ["N", 0.3272, 0.9954, 0.574], ["N", 0.1579, 0.1597, 0.5743], ["N", 0.3285, 0.5005, 0.5728], ["N", 0.491, 0.8278, 0.5735], ["N", 0.4936, 0.3329, 0.5744], ["N", 0.6696, 0.672, 0.574], ["N", 0.8291, 0.0017, 0.575], ["N", 0.6613, 0.1661, 0.5745], ["N", 0.8286, 0.4988, 0.5761], ["N", 0.9949, 0.8341, 0.5757], ["N", 0.0002, 0.3353, 0.5754], ["Ga", 0.1653, 0.6663, 0.5342], ["Ga", 0.3322, 0.9989, 0.5333], ["Ga", 0.1647, 0.1653, 0.5336], ["Ga", 0.3323, 0.5003, 0.5328], ["Ga", 0.4986, 0.832, 0.5331], ["Ga", 0.4996, 0.3331, 0.5335], ["Ga", 0.6684, 0.6681, 0.5334], ["Ga", 0.8336, 0.0005, 0.534], ["Ga", 0.6663, 0.1669, 0.5336], ["Ga", 0.8332, 0.5003, 0.5345], ["Ga", 0.9991, 0.8338, 0.5343], ["Ga", 0.0004, 0.3343, 0.5342], ["N", 0.0, 0.5, 0.5201], ["N", 0.1667, 0.8333, 0.5201], ["N", 0.0, 0.0, 0.5201], ["N", 0.1667, 0.3333, 0.5201], ["N", 0.3333, 0.6667, 0.5201], ["N", 0.3333, 0.1667, 0.5201], ["N", 0.5, 0.5, 0.5201], ["N", 0.6667, 0.8333, 0.5201], ["N", 0.5, 0.0, 0.5201], ["N", 0.6667, 0.3333, 0.5201], ["N", 0.8333, 0.6667, 0.5201], ["N", 0.8333, 0.1667, 0.5201], ["Ga", 0.0, 0.5, 0.4791], ["Ga", 0.1667, 0.8333, 0.4791], ["Ga", 0.0, 0.0, 0.4791], ["Ga", 0.1667, 0.3333, 0.4791], ["Ga", 0.3333, 0.6667, 0.4791], ["Ga", 0.3333, 0.1667, 0.4791], ["Ga", 0.5, 0.5, 0.4791], ["Ga", 0.6667, 0.8333, 0.4791], ["Ga", 0.5, 0.0, 0.4791], ["Ga", 0.6667, 0.3333, 0.4791], ["Ga", 0.8333, 0.6667, 0.4791], ["Ga", 0.8333, 0.1667, 0.4791], ["N", 0.1667, 0.6667, 0.4657], ["N", 0.3333, 1.0, 0.4657], ["N", 0.1667, 0.1667, 0.4657], ["N", 0.3333, 0.5, 0.4657], ["N", 0.5, 0.8333, 0.4657], ["N", 0.5, 0.3333, 0.4657], ["N", 0.6667, 0.6667, 0.4657], ["N", 0.8333, 1.0, 0.4657], ["N", 0.6667, 0.1667, 0.4657], ["N", 0.8333, 0.5, 0.4657], ["N", 0.0, 0.8333, 0.4657], ["N", 1.0, 0.3333, 0.4657], ["Ga", 0.1667, 0.6667, 0.4247], ["Ga", 0.3333, 1.0, 0.4247], ["Ga", 0.1667, 0.1667, 0.4247], ["Ga", 0.3333, 0.5, 0.4247], ["Ga", 0.5, 0.8333, 0.4247], ["Ga", 0.5, 0.3333, 0.4247], ["Ga", 0.6667, 0.6667, 0.4247], ["Ga", 0.8333, 1.0, 0.4247], ["Ga", 0.6667, 0.1667, 0.4247], ["Ga", 0.8333, 0.5, 0.4247], ["Ga", 0.0, 0.8333, 0.4247], ["Ga", 1.0, 0.3333, 0.4247], ["N", 0.0, 0.5, 0.4112], ["N", 0.1667, 0.8333, 0.4112], ["N", 0.0, 0.0, 0.4112], ["N", 0.1667, 0.3333, 0.4112], ["N", 0.3333, 0.6667, 0.4112], ["N", 0.3333, 0.1667, 0.4112], ["N", 0.5, 0.5, 0.4112], ["N", 0.6667, 0.8333, 0.4112], ["N", 0.5, 0.0, 0.4112], ["N", 0.6667, 0.3333, 0.4112], ["N", 0.8333, 0.6667, 0.4112], ["N", 0.8333, 0.1667, 0.4112], ["Ga", 0.0, 0.5, 0.3702], ["Ga", 0.1667, 0.8333, 0.3702], ["Ga", 0.0, 0.0, 0.3702], ["Ga", 0.1667, 0.3333, 0.3702], ["Ga", 0.3333, 0.6667, 0.3702], ["Ga", 0.3333, 0.1667, 0.3702], ["Ga", 0.5, 0.5, 0.3702], ["Ga", 0.6667, 0.8333, 0.3702], ["Ga", 0.5, 0.0, 0.3702], ["Ga", 0.6667, 0.3333, 0.3702], ["Ga", 0.8333, 0.6667, 0.3702], ["Ga", 0.8333, 0.1667, 0.3702], ["N", 0.1667, 0.6667, 0.3568], ["N", 0.3333, 1.0, 0.3568], ["N", 0.1667, 0.1667, 0.3568], ["N", 0.3333, 0.5, 0.3568], ["N", 0.5, 0.8333, 0.3568], ["N", 0.5, 0.3333, 0.3568], ["N", 0.6667, 0.6667, 0.3568], ["N", 0.8333, 1.0, 0.3568], ["N", 0.6667, 0.1667, 0.3568], ["N", 0.8333, 0.5, 0.3568], ["N", 0.0, 0.8333, 0.3568], ["N", 1.0, 0.3333, 0.3568], ["H", 0.3333, 1.0, 0.3354], ["H", 0.1667, 0.1667, 0.3354], ["H", 0.3333, 0.5, 0.3354], ["H", 0.5, 0.8333, 0.3354], ["H", 0.6667, 0.6667, 0.3354], ["H", 0.6667, 0.1667, 0.3354], ["H", 0.8333, 0.5, 0.3354], ["H", 0.0, 0.8333, 0.3354], ["H", 1.0, 0.3333, 0.3354], ["Ga", 0.0036, 0.4993, 0.9955], ["Ga", 0.167, 0.8284, 0.0005], ["Ga", 0.0116, 0.0035, 0.0003], ["Ga", 0.1665, 0.3311, 0.9994], ["Ga", 0.3369, 0.6645, 0.9991], ["Ga", 0.34, 0.1662, 0.9997], ["Ga", 0.5113, 0.5103, 0.0011], ["Ga", 0.678, 0.8387, 0.9985], ["Ga", 0.5015, 0.9964, 0.9994], ["Ga", 0.6742, 0.3401, 0.0011], ["Ga", 0.8403, 0.6659, 0.9993], ["Ga", 0.8362, 0.1679, 0.0071], ["N", 0.1692, 0.6617, 0.0128], ["N", 0.3364, 0.9986, 0.0133], ["N", 0.1752, 0.17, 0.0137], ["N", 0.3363, 0.4983, 0.013], ["N", 0.5077, 0.8334, 0.0126], ["N", 0.5043, 0.3372, 0.0133], ["N", 0.6776, 0.6739, 0.0137], ["N", 0.8419, 0.0034, 0.0135], ["N", 0.6673, 0.1663, 0.0134], ["N", 0.8431, 0.5027, 0.0135], ["N", 0.0032, 0.8329, 0.0139], ["N", 0.003, 0.3357, 0.0132], ["Ga", 0.1666, 0.6654, 0.0536], ["Ga", 0.3332, 0.9997, 0.0541], ["Ga", 0.1682, 0.1674, 0.0542], ["Ga", 0.3337, 0.5001, 0.0539], ["Ga", 0.5008, 0.8329, 0.0537], ["Ga", 0.4997, 0.3337, 0.0542], ["Ga", 0.6687, 0.6679, 0.0543], ["Ga", 0.8341, 0.9982, 0.0549], ["Ga", 0.6646, 0.1663, 0.055], ["Ga", 0.836, 0.5015, 0.054], ["Ga", 0.0001, 0.8325, 0.0543], ["Ga", 0.0026, 0.3366, 0.0546], ["N", 0.0, 0.5, 0.0678], ["N", 0.1667, 0.8333, 0.0678], ["N", 0.0, 0.0, 0.0678], ["N", 0.1667, 0.3333, 0.0678], ["N", 0.3333, 0.6667, 0.0678], ["N", 0.3333, 0.1667, 0.0678], ["N", 0.5, 0.5, 0.0678], ["N", 0.6667, 0.8333, 0.0678], ["N", 0.5, 0.0, 0.0678], ["N", 0.6667, 0.3333, 0.0678], ["N", 0.8333, 0.6667, 0.0678], ["N", 0.8333, 0.1667, 0.0678], ["Ga", 0.0, 0.5, 0.1088], ["Ga", 0.1667, 0.8333, 0.1088], ["Ga", 0.0, 0.0, 0.1088], ["Ga", 0.1667, 0.3333, 0.1088], ["Ga", 0.3333, 0.6667, 0.1088], ["Ga", 0.3333, 0.1667, 0.1088], ["Ga", 0.5, 0.5, 0.1088], ["Ga", 0.6667, 0.8333, 0.1088], ["Ga", 0.5, 0.0, 0.1088], ["Ga", 0.6667, 0.3333, 0.1088], ["Ga", 0.8333, 0.6667, 0.1088], ["Ga", 0.8333, 0.1667, 0.1088], ["N", 0.1667, 0.6667, 0.1223], ["N", 0.3333, 1.0, 0.1223], ["N", 0.1667, 0.1667, 0.1223], ["N", 0.3333, 0.5, 0.1223], ["N", 0.5, 0.8333, 0.1223], ["N", 0.5, 0.3333, 0.1223], ["N", 0.6667, 0.6667, 0.1223], ["N", 0.8333, 1.0, 0.1223], ["N", 0.6667, 0.1667, 0.1223], ["N", 0.8333, 0.5, 0.1223], ["N", 0.0, 0.8333, 0.1223], ["N", 1.0, 0.3333, 0.1223], ["Ga", 0.1667, 0.6667, 0.1633], ["Ga", 0.3333, 1.0, 0.1633], ["Ga", 0.1667, 0.1667, 0.1633], ["Ga", 0.3333, 0.5, 0.1633], ["Ga", 0.5, 0.8333, 0.1633], ["Ga", 0.5, 0.3333, 0.1633], ["Ga", 0.6667, 0.6667, 0.1633], ["Ga", 0.8333, 1.0, 0.1633], ["Ga", 0.6667, 0.1667, 0.1633], ["Ga", 0.8333, 0.5, 0.1633], ["Ga", 0.0, 0.8333, 0.1633], ["Ga", 1.0, 0.3333, 0.1633], ["N", 0.0, 0.5, 0.1767], ["N", 0.1667, 0.8333, 0.1767], ["N", 0.0, 0.0, 0.1767], ["N", 0.1667, 0.3333, 0.1767], ["N", 0.3333, 0.6667, 0.1767], ["N", 0.3333, 0.1667, 0.1767], ["N", 0.5, 0.5, 0.1767], ["N", 0.6667, 0.8333, 0.1767], ["N", 0.5, 0.0, 0.1767], ["N", 0.6667, 0.3333, 0.1767], ["N", 0.8333, 0.6667, 0.1767], ["N", 0.8333, 0.1667, 0.1767], ["Ga", 0.0, 0.5, 0.2177], ["Ga", 0.1667, 0.8333, 0.2177], ["Ga", 0.0, 0.0, 0.2177], ["Ga", 0.1667, 0.3333, 0.2177], ["Ga", 0.3333, 0.6667, 0.2177], ["Ga", 0.3333, 0.1667, 0.2177], ["Ga", 0.5, 0.5, 0.2177], ["Ga", 0.6667, 0.8333, 0.2177], ["Ga", 0.5, 0.0, 0.2177], ["Ga", 0.6667, 0.3333, 0.2177], ["Ga", 0.8333, 0.6667, 0.2177], ["Ga", 0.8333, 0.1667, 0.2177], ["N", 0.1667, 0.6667, 0.2311], ["N", 0.3333, 1.0, 0.2311], ["N", 0.1667, 0.1667, 0.2311], ["N", 0.3333, 0.5, 0.2311], ["N", 0.5, 0.8333, 0.2311], ["N", 0.5, 0.3333, 0.2311], ["N", 0.6667, 0.6667, 0.2311], ["N", 0.8333, 1.0, 0.2311], ["N", 0.6667, 0.1667, 0.2311], ["N", 0.8333, 0.5, 0.2311], ["N", 0.0, 0.8333, 0.2311], ["N", 1.0, 0.3333, 0.2311], ["H", 0.3333, 1.0, 0.2525], ["H", 0.1667, 0.1667, 0.2525], ["H", 0.3333, 0.5, 0.2525], ["H", 0.5, 0.8333, 0.2525], ["H", 0.6667, 0.6667, 0.2525], ["H", 0.6667, 0.1667, 0.2525], ["H", 0.8333, 0.5, 0.2525], ["H", 0.0, 0.8333, 0.2525], ["H", 1.0, 0.3333, 0.2525], ["Y", 0.4342, 0.8046, 0.657], ["Zn", 0.6972, 0.504, 0.9404], ["O", 0.9649, 0.1162, 0.9039], ["O", 0.4464, 0.5186, 0.7868], ["Y", 0.355, 0.3632, 0.944], ["Y", 0.961, 0.8431, 0.7352], ["O", 0.4217, 0.047, 0.8306], ["O", 0.4344, 0.4931, 0.854], ["O", 0.6403, 0.8418, 0.6253], ["O", 0.8333, 0.6712, 0.6296], ["Zn", 0.8703, 0.8398, 0.9466], ["O", 0.5279, 0.7095, 0.6819], ["O", 0.8473, 0.661, 0.9603], ["O", 0.6084, 0.3703, 0.8494], ["Zn", 0.3476, 0.8247, 0.9451], ["Zn", 0.5249, 0.236, 0.8182], ["Zn", 0.1178, 0.6763, 0.6477], ["O", 0.971, 0.5712, 0.8002], ["O", 0.1538, 0.3191, 0.9612], ["Zn", 0.2742, 0.9805, 0.7086], ["O", 0.2281, 0.6459, 0.6776], ["O", 0.7125, 0.2963, 0.6866], ["O", 0.9612, 0.9818, 0.6297], ["O", 0.5919, 0.4214, 0.7303], ["Y", 0.1823, 0.9858, 0.9357], ["Zn", 0.3257, 0.0, 0.6415], ["O", 0.0239, 0.3504, 0.6936], ["Y", 0.4015, 0.346, 0.645], ["Y", 0.6776, 0.8836, 0.7117], ["Y", 0.2973, 0.401, 0.8182], ["Y", 0.1373, 0.6607, 0.8317], ["O", 0.1086, 0.0195, 0.7011], ["O", 0.333, 0.2263, 0.8051], ["Y", 0.4297, 0.3006, 0.7621], ["Zn", 0.4517, 0.8859, 0.8184], ["Y", 0.7302, 0.2871, 0.8761], ["O", 0.5996, 0.4849, 0.6715], ["Y", 0.0329, 0.3281, 0.9245], ["O", 0.0511, 0.2593, 0.7524], ["O", 0.5017, 0.9973, 0.9607], ["O", 0.7755, 0.2163, 0.9161], ["O", 0.2971, 0.6478, 0.6262], ["O", 0.1276, 0.8572, 0.8506], ["Zn", 0.624, 0.55, 0.8386], ["Y", 0.6618, 0.6896, 0.65], ["O", 0.5323, 0.5414, 0.9623], ["O", 0.9898, 0.4941, 0.6303], ["O", 0.82, 0.8172, 0.6901], ["O", 0.3932, 0.9822, 0.6774], ["Y", 0.3431, 0.6092, 0.8863], ["O", 0.7946, 0.8482, 0.8767], ["O", 0.3232, 0.3867, 0.7367], ["O", 0.7474, 0.1065, 0.8607], ["O", 0.8205, 0.5395, 0.901], ["O", 0.3515, 0.1682, 0.9602], ["Y", 0.3372, 0.95, 0.8733], ["Y", 0.8113, 0.0313, 0.8257], ["O", 0.2952, 0.3831, 0.68], ["Y", 0.1516, 0.4414, 0.6534], ["O", 0.1484, 0.47, 0.8174], ["O", 0.3209, 0.1488, 0.6248], ["O", 0.0577, 0.8768, 0.7783], ["Y", 0.4906, 0.523, 0.707], ["Y", 0.0106, 0.4113, 0.7792], ["Zn", 0.8104, 0.0091, 0.6422], ["O", 0.2527, 0.8389, 0.9126], ["Zn", 0.758, 0.4743, 0.7519], ["Y", 0.6475, 0.7294, 0.779], ["O", 0.9839, 0.8341, 0.9135], ["Y", 0.1409, 0.2466, 0.7124], ["O", 0.7116, 0.8576, 0.9596], ["Y", 0.6434, 0.1447, 0.6511], ["Y", 0.0323, 0.6425, 0.9263], ["O", 0.5286, 0.6967, 0.7389], ["Y", 0.4228, 0.3076, 0.8809], ["Zn", 0.6841, 0.1773, 0.7682], ["O", 0.8236, 0.1764, 0.6265], ["O", 0.5319, 0.3675, 0.9188], ["Zn", 0.5349, 0.7101, 0.9447], ["O", 0.6129, 0.8797, 0.8056], ["O", 0.7203, 0.1028, 0.7349], ["O", 0.1659, 0.814, 0.9624], ["O", 0.8345, 0.1841, 0.793], ["O", 0.6459, 0.3232, 0.6275], ["O", 0.1455, 0.8004, 0.7287], ["O", 0.8938, 0.4271, 0.7403], ["Y", 0.004, 0.8717, 0.6631], ["O", 0.3542, 0.6692, 0.9607], ["O", 0.2657, 0.8166, 0.8008], ["Zn", 0.3453, 0.5601, 0.7562], ["O", 0.6842, 0.3502, 0.9636], ["O", 0.2486, 0.0948, 0.892], ["O", 0.0051, 0.4816, 0.9572], ["O", 0.522, 0.1491, 0.8898], ["O", 0.0301, 0.9994, 0.9627], ["O", 0.7499, 0.6941, 0.8164], ["Zn", 0.1883, 0.7679, 0.7655], ["Y", 0.1859, 0.9937, 0.8132], ["O", 0.0304, 0.0617, 0.8323], ["O", 0.7981, 0.6599, 0.7584], ["Zn", 0.5609, 0.2505, 0.7107], ["O", 0.1116, 0.5238, 0.8993], ["O", 0.6865, 0.9983, 0.6737], ["O", 0.1491, 0.8415, 0.6286], ["O", 0.1885, 0.5856, 0.7534], ["O", 0.3967, 0.138, 0.7314], ["O", 0.2902, 0.3967, 0.9044], ["Zn", 0.9009, 0.6958, 0.7952], ["Y", 0.5688, 0.1851, 0.936], ["O", 0.2051, 0.3317, 0.6246], ["Zn", 0.8781, 0.1002, 0.7593], ["Y", 0.0281, 0.9952, 0.8759], ["Y", 0.7378, 0.9936, 0.9003], ["O", 0.6167, 0.2922, 0.7814], ["O", 0.5207, 0.7772, 0.9083], ["Zn", 0.8414, 0.269, 0.7121], ["Zn", 0.8156, 0.6993, 0.8899], ["Y", 0.0827, 0.5866, 0.7123], ["O", 0.3437, 0.7605, 0.8545], ["Y", 0.7962, 0.4872, 0.6565], ["O", 0.9779, 0.6604, 0.6796], ["O", 0.5068, 0.533, 0.6223], ["O", 0.4791, 0.9803, 0.6247], ["O", 0.815, 0.9123, 0.7506]]}, "definitions": "The barrier for holes is the channel's valence edge less the insulator's, and that for electrons is the insulator's conduction edge less the channel's. By our own rule, the glass's valence edge passes over one filled level for every 20 anions, which in oxides usually puts it 0.2 to 0.7 eV under the highest, and with nitrogen can put it further. Its conduction edge passes over up to as many empty levels that are spread over fewer than ten atoms.", "run_times": ["r²SCAN and HSE06 on the channel's crystal (4 atoms): 11 s on 16 vCPUs (Intel Xeon).", "melt, quench and vibrations of the glass with PET-MAD, 6 runs (108 atoms): 1,004 to 2,085 s each on 4 vCPUs (AMD EPYC, Intel Xeon).", "r²SCAN relaxation of the glass in the DFT code, 6 runs (108 atoms): 96 to 757 s each on 16 vCPUs (AMD EPYC, Intel Xeon).", "levels of the glass in the DFT code, once with HSE06 and twice with dielectric-dependent PBE0, 6 runs (108 atoms): 250 to 491 s each on 16 vCPUs (AMD EPYC, Intel Xeon).", "melt and quench of the insulator on the channel with PET-MAD, 10 runs (292 atoms): 1,093 to 6,778 s each on 16 vCPUs (AMD EPYC, Intel Xeon).", "r²SCAN relaxation of the stack in the DFT code, 10 runs (382 atoms): 289 to 1,125 s each on 16 vCPUs (AMD EPYC, Intel Xeon)."]}